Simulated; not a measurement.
{"material": "amorphous Al₂₉Si₂₇B₂₃Ca₂₁ oxide", "family": "silicate glasses and oxynitrides", "design": {"base": "Si", "second": "Al", "second_percent": 29, "third": "Ca", "third_percent": 21, "fourth": "B", "fourth_percent": 23, "nitrogen": 0}, "nominal_atomic_percent": {"Al": 11.46, "B": 9.09, "Ca": 8.3, "O": 60.47, "Si": 10.67}, "method": "One cell of this glass, which learned potentials quenched from the melt and DFT then relaxed. One cell's values scatter about the glass's. Springs kept the hot anions from pairing. So fast a quench leaves more disorder than a real glass has, and the composition may really crystallise or unmix. VASP then calculated the cells in r²SCAN+rVV10 at one k-point, without spin. A cell counts as relaxed if no force is over 0.15 eV/Å. A learned potential proposes how the ions follow a strain or a field, and directions in which it slides are pinned. That can leave one cell's modulus a fifth too high. The moduli are Voigt's averages, an upper bound. Neighbours are counted within 1.32 times the cation's usual distance to its three nearest anions, and their means are over the cations. The mean bond length averages each kind of bond's median. The formation energy is from the elements' crystals and molecules, whose runs had their own cutoff and k-meshes, with no correction. The electrons' responses are plain r²SCAN's. The spectrum is of independent electrons on a finer mesh, with the empty bands raised by HSE06's shift. Tauc's line is fitted where α is 30,000 to 200,000 per cm, and no gap is given where it ends well below the cells' lowest transitions. The index is at 633 nm, from ε∞ in a finite field, with that spectrum's dispersion.", "check_against_measurements": {"summary": "Against measurements on dense films and bulk glasses of oxides and oxynitrides, this method's mean error, and its root-mean-square error in a change, were: density 1% low and 5% (45 cases); Young's modulus 18% low and 21% (29 cases); index 1% high and 3% (34 cases); dielectric constant κ 3% low and 37% (76 cases); Tauc gap 13% low and 23% (31 cases, and 1 with no value). Over amorphous materials of all sorts, they were 1% high and 2% for 50 bond lengths, and 1% high and 13% for 53 coordination numbers. No formation energy or thermal conductivity was compared.", "properties": {"density": {"bar": "met", "least_change_taken_as_resolved": "12%"}, "Young's modulus": {"bar": "missed, with an error in a change of 21% (23% among films), against a bar of 11% and 64% for predicting no change", "least_change_taken_as_resolved": "26%"}, "refractive index": {"bar": "missed, with an error in a change of 4.1% among films, against a bar of 3.5% and 19% for predicting no change", "least_change_taken_as_resolved": "7%"}, "dielectric constant κ": {"bar": "missed, with an error in a change of 37% (45% among films), against a bar of 15% and 90% for predicting no change", "least_change_taken_as_resolved": "45%"}, "Tauc gap": {"bar": "missed, with an error in a change of 23%, against a bar of 9% and 39% for predicting no change", "least_change_taken_as_resolved": "26%"}, "mean bond length": {"bar": "missed, with an error in a change of 2.7% among films, against a bar of 2% and 22% for predicting no change", "least_change_taken_as_resolved": "4%"}, "mean coordination number": {"bar": "missed, with an error in a change of 13% (15% among films), against a bar of 10% and 69% for predicting no change", "least_change_taken_as_resolved": "17%"}}}, "atoms_in_the_cell": {"Al": 12, "B": 8, "Ca": 9, "O": 59, "Si": 10}, "density_g_per_cm3": 2.658, "youngs_modulus_gpa": 68.917, "mean_coordination": 4.462, "mean_bond_length_angstrom": 1.89, "formation_energy_ev_per_atom": -3.073, "bulk_modulus_gpa": 61.986, "shear_modulus_gpa": 26.21, "failures": [], "structure_from_the_learned_potential": {"cubic_cell_side_angstrom": 10.81, "positions_angstrom": {"Al": [[1.92, 1.469, 4.699], [5.232, 5.107, 6.503], [2.367, 10.0, 9.926], [10.668, 6.87, 5.374], [5.768, 9.954, 5.636], [4.021, 2.943, 9.212], [7.237, 5.66, 1.928], [5.433, 3.819, 0.912], [7.653, 4.517, 9.411], [1.337, 7.175, 10.349], [7.982, 7.271, 10.205], [0.855, 5.59, 2.264]], "B": [[0.692, 2.81, 1.633], [3.136, 2.469, 2.388], [9.353, 5.612, 3.899], [1.3, 1.69, 9.404], [5.005, 2.851, 7.105], [3.595, 5.503, 10.55], [5.818, 6.34, 8.552], [6.567, 9.269, 3.099]], "Ca": [[10.448, 9.308, 8.003], [5.39, 0.56, 0.717], [5.428, 2.803, 3.921], [7.233, 1.116, 7.63], [9.896, 8.239, 2.193], [4.391, 7.788, 1.3], [2.554, 5.541, 7.7], [8.527, 3.058, 1.86], [5.223, 9.267, 8.71]], "O": [[8.543, 5.031, 2.998], [3.06, 6.782, 10.419], [4.594, 5.379, 0.656], [8.499, 3.087, 8.898], [7.855, 9.848, 3.228], [0.189, 4.044, 1.765], [10.25, 7.159, 7.161], [5.046, 1.74, 7.841], [1.592, 6.444, 5.542], [8.836, 5.961, 9.221], [0.702, 6.865, 1.104], [2.587, 1.941, 9.395], [10.207, 10.81, 5.719], [6.601, 9.855, 7.1], [1.995, 2.459, 1.637], [0.353, 9.908, 1.529], [10.634, 8.501, 4.605], [3.804, 9.752, 0.04], [6.066, 6.767, 2.726], [4.08, 9.817, 5.931], [9.302, 2.241, 6.629], [4.727, 6.547, 7.761], [3.073, 10.208, 8.318], [4.339, 2.564, 1.793], [10.291, 4.49, 7.567], [6.764, 10.579, 9.884], [6.962, 1.433, 2.332], [1.173, 8.752, 9.666], [0.296, 2.321, 8.73], [0.717, 6.076, 9.126], [5.744, 9.468, 2.106], [6.104, 6.163, 5.384], [0.954, 0.517, 10.188], [8.802, 1.515, 4.101], [8.097, 7.048, 1.095], [8.777, 8.734, 9.732], [1.459, 10.694, 4.067], [6.307, 4.136, 2.41], [9.056, 0.165, 8.529], [6.46, 5.139, 8.255], [6.137, 8.664, 4.363], [10.532, 6.245, 3.44], [10.562, 1.83, 1.35], [7.312, 4.591, 0.296], [3.692, 5.04, 5.512], [5.827, 3.343, 6.119], [4.152, 3.835, 7.619], [6.372, 0.589, 4.746], [6.31, 7.223, 9.495], [3.162, 4.493, 9.773], [3.129, 2.268, 3.741], [2.497, 1.123, 6.303], [3.913, 7.227, 4.127], [9.09, 0.162, 0.313], [5.394, 2.781, 10.294], [9.231, 5.796, 5.212], [2.342, 5.431, 3.141], [1.467, 9.487, 6.427], [0.4, 2.346, 4.771]], "Si": [[9.833, 2.987, 7.986], [10.185, 5.964, 8.247], [2.837, 10.42, 6.738], [0.58, 9.833, 5.069], [8.348, 10.324, 9.811], [10.663, 0.311, 0.703], [7.524, 0.622, 3.581], [9.934, 1.554, 5.29], [2.838, 6.017, 4.558], [5.55, 7.064, 4.213]]}}, "structure_relaxed_by_dft": {"cubic_cell_side_angstrom": 10.763, "positions_angstrom": {"Al": [[1.931, 1.5, 4.703], [5.232, 5.053, 6.49], [2.336, 9.945, 9.894], [10.644, 6.823, 5.339], [5.763, 9.934, 5.625], [4.007, 2.932, 9.183], [7.203, 5.666, 1.917], [5.419, 3.835, 0.905], [7.581, 4.48, 9.354], [1.309, 7.144, 10.291], [7.936, 7.219, 10.151], [0.839, 5.559, 2.239]], "B": [[0.662, 2.783, 1.609], [3.119, 2.469, 2.375], [9.305, 5.581, 3.894], [1.296, 1.682, 9.372], [4.976, 2.791, 7.077], [3.585, 5.512, 10.507], [5.761, 6.316, 8.497], [6.533, 9.227, 3.089]], "Ca": [[10.376, 9.279, 7.933], [5.346, 0.556, 0.725], [5.405, 2.834, 3.914], [7.206, 1.131, 7.628], [9.862, 8.228, 2.179], [4.265, 7.797, 1.386], [2.521, 5.46, 7.643], [8.485, 3.065, 1.829], [5.2, 9.223, 8.697]], "O": [[8.512, 5.017, 2.97], [3.033, 6.783, 10.376], [4.588, 5.401, 0.66], [8.453, 3.064, 8.862], [7.828, 9.808, 3.198], [0.163, 4.024, 1.727], [10.227, 7.129, 7.118], [5.004, 1.69, 7.834], [1.609, 6.355, 5.521], [8.772, 5.914, 9.156], [0.673, 6.839, 1.093], [2.584, 1.935, 9.384], [10.161, 0.006, 5.653], [6.596, 9.824, 7.091], [1.957, 2.416, 1.657], [0.461, 9.862, 1.569], [10.629, 8.457, 4.57], [3.765, 9.703, 0.069], [6.05, 6.765, 2.732], [4.073, 9.812, 5.903], [9.244, 2.219, 6.589], [4.658, 6.519, 7.721], [3.067, 10.159, 8.304], [4.307, 2.586, 1.75], [10.244, 4.461, 7.502], [6.735, 10.526, 9.872], [6.924, 1.44, 2.282], [1.128, 8.716, 9.608], [0.303, 2.31, 8.679], [0.701, 6.017, 9.095], [5.695, 9.439, 2.11], [6.098, 6.141, 5.397], [0.945, 0.503, 10.148], [8.771, 1.531, 4.038], [8.076, 7.051, 1.094], [8.723, 8.661, 9.613], [1.502, 10.677, 4.058], [6.277, 4.143, 2.408], [9.035, 0.201, 8.542], [6.401, 5.108, 8.183], [6.113, 8.64, 4.367], [10.507, 6.201, 3.451], [10.481, 1.805, 1.312], [7.271, 4.621, 0.287], [3.732, 4.945, 5.421], [5.836, 3.279, 6.12], [4.118, 3.79, 7.569], [6.353, 0.603, 4.714], [6.273, 7.183, 9.438], [3.16, 4.486, 9.737], [3.141, 2.277, 3.734], [2.479, 1.156, 6.318], [3.897, 7.193, 4.123], [9.072, 0.008, 0.38], [5.418, 2.818, 10.223], [9.171, 5.773, 5.207], [2.346, 5.392, 3.086], [1.468, 9.465, 6.407], [0.407, 2.371, 4.746]], "Si": [[9.786, 2.964, 7.944], [10.129, 5.93, 8.197], [2.833, 10.398, 6.73], [0.604, 9.799, 5.031], [8.316, 10.247, 9.786], [10.643, 0.267, 0.721], [7.49, 0.632, 3.534], [9.888, 1.566, 5.24], [2.848, 5.948, 4.518], [5.541, 7.041, 4.226]]}}, "run_times": ["melt and quench on the learned potential PET-MAD-S 1.6 (with VASP's single points, to correct its pressure), 6 runs (96 to 99 atoms): 4,585 to 6,387 s each on 4 vCPUs (AMD EPYC, Intel Xeon).", "r²SCAN+rVV10 relaxation in VASP, 6 runs (96 to 99 atoms): 367 to 2,418 s each on 16 vCPUs (AMD EPYC).", "r²SCAN response to a field in VASP, 4 runs (96 to 99 atoms): 1,032 to 2,149 s each on 16 vCPUs (AMD EPYC).", "r²SCAN+rVV10 force constants in VASP, 4 runs (96 to 99 atoms): 614 to 734 s each on 16 vCPUs (AMD EPYC, Intel Xeon).", "r²SCAN+rVV10 elastic constants in VASP, 6 runs (96 to 99 atoms): 733 to 1,232 s each on 16 vCPUs (AMD EPYC, Intel Xeon).", "HSE06 levels in VASP, 4 runs (96 to 99 atoms): 104 to 177 s each on 16 vCPUs (AMD EPYC, Intel Xeon).", "r²SCAN optical spectrum in VASP, 4 runs (96 to 99 atoms): 428 to 690 s each on 16 vCPUs (AMD EPYC, Intel Xeon).", "r²SCAN response to a field in VASP (again, by damped steps, as the Born charges had missed their sum rule) (96 atoms): 2,005 s on 16 vCPUs (AMD EPYC)."]}